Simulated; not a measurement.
{"material": "amorphous Si₅₅Al₂₄B₂₁ oxynitride with 31% N", "family": "silicate glasses and oxynitrides", "design": {"base": "Si", "second": "Al", "second_percent": 24, "third": "B", "third_percent": 21, "fourth": null, "fourth_percent": 0, "nitrogen": 31}, "nominal_atomic_percent": {"Al": 9.46, "B": 8.28, "N": 18.78, "O": 41.8, "Si": 21.68}, "method": "One cell of this glass, which learned potentials quenched from the melt and DFT then relaxed. One cell's values scatter about the glass's. Springs kept the hot anions from pairing. So fast a quench leaves more disorder than a real glass has, and the composition may really crystallise or unmix. VASP then calculated the cells in r²SCAN+rVV10 at one k-point, without spin. A cell counts as relaxed if no force is over 0.15 eV/Å. A learned potential proposes how the ions follow a strain or a field, and directions in which it slides are pinned. That can leave one cell's modulus a fifth too high. The moduli are Voigt's averages, an upper bound. Neighbours are counted within 1.32 times the cation's usual distance to its three nearest anions, and their means are over the cations. The mean bond length averages each kind of bond's median. The formation energy is from the elements' crystals and molecules, whose runs had their own cutoff and k-meshes, with no correction. The electrons' responses are plain r²SCAN's. The spectrum is of independent electrons on a finer mesh, with the empty bands raised by HSE06's shift. Tauc's line is fitted where α is 30,000 to 200,000 per cm, and no gap is given where it ends well below the cells' lowest transitions. The index is at 633 nm, from ε∞ in a finite field, with that spectrum's dispersion.", "check_against_measurements": {"summary": "Against measurements on dense films and bulk glasses of oxides and oxynitrides, this method's mean error, and its root-mean-square error in a change, were: density 1% low and 5% (45 cases); Young's modulus 18% low and 21% (29 cases); index 1% high and 3% (34 cases); dielectric constant κ 3% low and 37% (76 cases); Tauc gap 13% low and 23% (31 cases, and 1 with no value). Over amorphous materials of all sorts, they were 1% high and 2% for 50 bond lengths, and 1% high and 13% for 53 coordination numbers. No formation energy or thermal conductivity was compared.", "properties": {"density": {"bar": "met", "least_change_taken_as_resolved": "12%"}, "Young's modulus": {"bar": "missed, with an error in a change of 21% (23% among films), against a bar of 11% and 64% for predicting no change", "least_change_taken_as_resolved": "26%"}, "refractive index": {"bar": "missed, with an error in a change of 4.1% among films, against a bar of 3.5% and 19% for predicting no change", "least_change_taken_as_resolved": "7%"}, "dielectric constant κ": {"bar": "missed, with an error in a change of 37% (45% among films), against a bar of 15% and 90% for predicting no change", "least_change_taken_as_resolved": "57%"}, "Tauc gap": {"bar": "missed, with an error in a change of 23%, against a bar of 9% and 39% for predicting no change", "least_change_taken_as_resolved": "26%"}, "mean bond length": {"bar": "missed, with an error in a change of 2.7% among films, against a bar of 2% and 22% for predicting no change", "least_change_taken_as_resolved": "4%"}, "mean coordination number": {"bar": "missed, with an error in a change of 13% (15% among films), against a bar of 10% and 69% for predicting no change", "least_change_taken_as_resolved": "17%"}}}, "caution": "Some of these results are doubtful; see the notes after them.", "atoms_in_the_cell": {"Al": 10, "B": 8, "N": 18, "O": 42, "Si": 21}, "density_g_per_cm3": 2.502, "youngs_modulus_gpa": 112.127, "mean_coordination": 3.846, "mean_bond_length_angstrom": 1.671, "formation_energy_ev_per_atom": -2.284, "static_dielectric_constant": 5.619, "refractive_index": 1.652, "tauc_gap_ev": 5.653, "bulk_modulus_gpa": 79.047, "shear_modulus_gpa": 44.369, "electronic_dielectric_constant": 2.681, "hse06_gap_between_levels_at_gamma_ev": 4.449, "failures": [], "structure_from_the_learned_potential": {"cubic_cell_side_angstrom": 10.748, "positions_angstrom": {"Al": [[7.361, 7.305, 8.372], [10.701, 5.838, 5.529], [3.069, 1.17, 2.718], [1.109, 1.025, 7.728], [3.004, 9.882, 0.355], [9.929, 10.005, 3.65], [9.135, 8.462, 0.688], [4.0, 10.124, 6.388], [0.247, 5.761, 10.718], [8.035, 1.988, 7.549]], "B": [[4.819, 8.97, 8.867], [0.466, 1.747, 9.799], [0.574, 6.316, 8.221], [4.047, 5.557, 8.276], [4.637, 8.167, 0.427], [4.7, 9.98, 3.628], [6.095, 1.09, 2.958], [0.804, 2.632, 1.428]], "N": [[4.067, 5.55, 1.695], [6.185, 8.683, 8.503], [2.204, 7.612, 3.313], [10.511, 0.87, 9.007], [7.973, 0.237, 8.117], [4.408, 9.111, 10.205], [3.774, 9.086, 7.836], [10.307, 4.084, 5.064], [8.729, 10.212, 0.182], [9.367, 7.031, 4.73], [0.125, 2.546, 0.163], [0.889, 10.112, 4.354], [9.354, 4.853, 0.33], [2.121, 2.265, 1.56], [1.366, 7.56, 8.557], [0.326, 1.552, 6.139], [1.82, 5.719, 0.851], [4.782, 0.54, 3.131]], "O": [[6.548, 4.156, 5.6], [10.599, 7.574, 0.047], [5.735, 7.474, 0.796], [8.355, 2.229, 5.554], [9.513, 0.546, 2.563], [9.955, 9.124, 8.919], [6.41, 2.206, 3.706], [8.105, 7.076, 10.019], [8.285, 2.178, 0.786], [2.367, 1.647, 4.224], [6.94, 0.455, 2.101], [8.615, 9.598, 4.724], [6.759, 7.658, 5.243], [3.544, 3.523, 10.477], [9.469, 3.023, 7.594], [6.191, 6.329, 3.135], [3.407, 8.042, 1.153], [2.506, 10.204, 2.197], [2.209, 8.053, 5.992], [2.431, 0.364, 6.586], [7.09, 5.735, 7.72], [0.603, 5.302, 9.101], [6.71, 5.155, 0.812], [4.773, 4.551, 7.735], [5.785, 10.421, 6.429], [3.572, 9.732, 4.54], [10.534, 6.313, 7.147], [1.45, 9.682, 10.338], [4.252, 6.808, 4.819], [10.46, 3.189, 2.271], [1.841, 1.868, 9.356], [9.971, 8.565, 2.482], [6.736, 3.001, 7.931], [8.429, 7.021, 1.693], [1.661, 5.69, 5.072], [3.916, 5.814, 9.637], [8.142, 8.487, 7.047], [3.435, 6.392, 7.412], [3.686, 0.784, 0.183], [10.303, 5.655, 2.82], [5.426, 8.853, 3.4], [8.255, 3.936, 3.439]], "Si": [[8.298, 8.184, 5.419], [6.321, 4.393, 7.254], [2.151, 9.323, 3.55], [5.608, 7.409, 4.183], [1.465, 0.766, 5.186], [8.078, 5.918, 0.419], [3.299, 5.054, 0.201], [6.904, 9.796, 7.47], [8.391, 0.629, 1.408], [7.341, 3.166, 4.588], [2.741, 6.725, 1.9], [9.862, 4.21, 3.482], [9.459, 3.25, 0.717], [2.697, 7.84, 7.558], [0.576, 8.563, 9.623], [9.943, 2.797, 6.078], [9.512, 7.071, 3.055], [2.856, 2.109, 10.744], [5.652, 6.076, 1.643], [9.193, 10.545, 9.262], [2.62, 6.925, 4.876]]}}, "structure_relaxed_by_dft": {"cubic_cell_side_angstrom": 10.747, "positions_angstrom": {"Al": [[7.378, 7.308, 8.372], [10.693, 5.837, 5.527], [3.066, 1.185, 2.725], [1.127, 1.026, 7.739], [3.008, 9.874, 0.38], [9.918, 10.006, 3.647], [9.121, 8.45, 0.666], [3.996, 10.127, 6.385], [0.251, 5.758, 10.714], [8.024, 1.982, 7.54]], "B": [[4.821, 8.969, 8.866], [0.46, 1.742, 9.803], [0.57, 6.314, 8.218], [4.044, 5.563, 8.267], [4.658, 8.186, 0.415], [4.705, 9.986, 3.635], [6.094, 1.082, 2.959], [0.809, 2.637, 1.418]], "N": [[4.074, 5.567, 1.681], [6.184, 8.67, 8.495], [2.199, 7.618, 3.309], [10.515, 0.862, 9.006], [7.974, 0.232, 8.108], [4.421, 9.136, 10.201], [3.778, 9.079, 7.833], [10.311, 4.076, 5.07], [8.726, 10.21, 0.181], [9.362, 7.024, 4.732], [0.117, 2.549, 0.158], [0.874, 10.105, 4.363], [9.357, 4.85, 0.322], [2.127, 2.274, 1.55], [1.357, 7.564, 8.556], [0.322, 1.547, 6.161], [1.825, 5.719, 0.845], [4.777, 0.544, 3.137]], "O": [[6.564, 4.168, 5.591], [10.603, 7.567, 0.054], [5.749, 7.485, 0.796], [8.355, 2.224, 5.553], [9.51, 0.556, 2.567], [9.942, 9.111, 8.932], [6.42, 2.204, 3.697], [8.118, 7.093, 10.027], [8.274, 2.175, 0.787], [2.343, 1.648, 4.224], [6.939, 0.435, 2.11], [8.6, 9.592, 4.716], [6.756, 7.643, 5.268], [3.551, 3.525, 10.471], [9.449, 3.03, 7.601], [6.202, 6.342, 3.134], [3.422, 8.062, 1.154], [2.503, 10.213, 2.204], [2.204, 8.06, 5.985], [2.43, 0.358, 6.588], [7.099, 5.732, 7.734], [0.614, 5.292, 9.096], [6.71, 5.156, 0.805], [4.776, 4.568, 7.713], [5.778, 10.416, 6.43], [3.565, 9.737, 4.544], [10.526, 6.316, 7.143], [1.454, 9.677, 10.353], [4.244, 6.806, 4.805], [10.46, 3.189, 2.271], [1.851, 1.848, 9.362], [9.961, 8.566, 2.482], [6.716, 2.989, 7.912], [8.435, 7.007, 1.696], [1.649, 5.693, 5.069], [3.93, 5.821, 9.633], [8.147, 8.482, 7.052], [3.403, 6.389, 7.411], [3.704, 0.779, 0.204], [10.315, 5.657, 2.829], [5.438, 8.859, 3.424], [8.264, 3.937, 3.431]], "Si": [[8.297, 8.179, 5.422], [6.326, 4.395, 7.246], [2.145, 9.33, 3.559], [5.613, 7.409, 4.194], [1.449, 0.765, 5.192], [8.083, 5.914, 0.416], [3.305, 5.058, 0.197], [6.905, 9.79, 7.469], [8.385, 0.622, 1.409], [7.347, 3.165, 4.579], [2.742, 6.737, 1.89], [9.874, 4.207, 3.485], [9.45, 3.246, 0.716], [2.686, 7.85, 7.557], [0.575, 8.565, 9.631], [9.945, 2.796, 6.091], [9.513, 7.069, 3.056], [2.87, 2.101, 10.742], [5.661, 6.084, 1.642], [9.192, 10.543, 9.26], [2.61, 6.928, 4.871]]}}, "notes_on_the_results": {"known_limit": "Over the 6 cells of amorphous Si₅₅Al₂₄B₂₁ oxynitride with 31% N, 6 of the 50 B atoms have only two neighbours. The learned potential's fast quench often leaves such atoms, so boron's coordination here, and the properties that depend on it, needn't be a real glass's."}, "run_times": ["melt and quench on the learned potential PET-MAD-S 1.6 (with VASP's single points, to correct its pressure), 6 runs (99 to 102 atoms): 8,115 to 8,638 s each on 4 vCPUs (AMD EPYC).", "r²SCAN+rVV10 relaxation in VASP, 6 runs (99 to 102 atoms): 184 to 456 s each on 16 vCPUs (AMD EPYC, Intel Xeon).", "r²SCAN response to a field in VASP, 4 runs (99 to 101 atoms): 523 to 1,907 s each on 16 vCPUs (AMD EPYC, Intel Xeon).", "r²SCAN+rVV10 force constants in VASP, 4 runs (99 to 101 atoms): 464 to 813 s each on 16 vCPUs (AMD EPYC).", "r²SCAN+rVV10 elastic constants in VASP, 6 runs (99 to 102 atoms): 505 to 788 s each on 16 vCPUs (AMD EPYC, Intel Xeon).", "HSE06 levels in VASP, 4 runs (99 to 101 atoms): 114 to 144 s each on 16 vCPUs (AMD EPYC, Intel Xeon).", "r²SCAN optical spectrum in VASP, 4 runs (99 to 101 atoms): 478 to 641 s each on 16 vCPUs (AMD EPYC).", "r²SCAN response to a field in VASP (again, by damped steps, as the Born charges had missed their sum rule) (101 atoms): 2,394 s on 16 vCPUs (AMD EPYC)."]}